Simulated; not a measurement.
{"property": "XPS core-level shifts at a defect", "host": "α-Al₂O₃", "formula": "Al2O3", "space_group": "R-3c", "defect": "F on a site of O next to Zr on a site of Al", "symbol": "F_O–Zr_Al(-2)", "charge": -2, "series": ["Core-level shifts of Zr in α-Al₂O₃", "Core-level shifts of F in α-Al₂O₃", "Core-level shifts of the host's atoms around a guest on a site of O next to Zr on a site of Al in α-Al₂O₃"], "method": "Every value is calculated by DFT, and not measured, in the plane-wave PAW program VASP 6.6.1. The cell has 190 sites, on a lattice from r²SCAN in our DFT code, with one mean-value k-point, a cutoff of 410 eV and the PAW files Al_GW, F, O and Zr_sv. The start is the lowest state of this charge in an earlier search of many sites, shapes and spins, in r²SCAN and HSE06. Its relaxation is in the meta-GGA r²SCAN, as a closed shell. That state's bonds, charges and core levels are used to choose at most three atoms, within 5.5 Å of the defect. On that structure, r²SCAN, the screened hybrid HSE06 and the GGA PBEsol give each one's binding energy as the difference of two total energies (ΔSCF), without and with a whole core hole. Its electron leaves the cell, the valence electrons relax, and the atoms and the other core electrons are held. The hole has no spin, and there is no spin–orbit coupling. Such an energy holds a constant of the PAW file, so only its shift is given, from a reference in the same supercell. Our own code aligns each cell with the perfect one by its far atoms' core levels, and takes out the potential of a charged defect's images, as Kumagai and Oba's point charges (Phys. Rev. B 89, 195205) in the crystal's calculated static permittivity. Bader charges are from critic2, with the smooth valence density summed in the whole density's basins, so they can differ from all-electron ones. The warm-ups start from neutral atoms' density, which in a charged cell draws a harmless warning from VASP's mixer (BRMIX).", "definitions": "A positive shift is to a higher binding energy. It's that between two peaks of one sample, with one Fermi level, in the limit of few defects. A defect that moves the Fermi level also moves all the peaks together, which isn't counted. A charged defect's own potential is counted, with no screening by free carriers or by a nearby defect of the other sign. The initial-state part is from the Kohn–Sham core level in the ground state, and the screening part is the rest, which is negative where the electrons screen the hole better than at the reference. The final state is the one that an SCF with a closed shell reached, and there are no satellites, widths or intensities. Few atoms lie beside a dilute defect, so a shift doesn't show that its peak could be seen. A small v is a vacancy.", "lab_check": "This method missed its lab check, whose mark was a mean miss of 25%. On 36 shifts of a host's atom with one or two known bonds changed, r²SCAN's mean miss was 0.63 eV, or 56% of the measured shifts' mean size (59% in HSE06 and 52% in PBEsol). Of the 34 that were measured at 0.3 eV or more, it gave 33 the right sign and 1 almost no shift, but it gave the smaller shift of Si–H in silicon the wrong sign. All are lines of O, C, Si, Ge or As, so no metal's line was checked, and none was measured at a lone defect in a bulk crystal. They are of the same bond at a surface, at an interface or in a film, where its strain, screening and charge differ. Our shift was too large in 13 of the 14 where our defect was charged (mostly O–H), and too small in 15 of the 22 where it was neutral. On 6 shifts between two forms of a guest, mostly in heavily doped or implanted samples, r²SCAN's mean miss was 2.55 eV (89%), with every sign right. Most of that miss is from two shifts in SiO₂ between forms of opposite charge, which it made about 2.5 times too large.", "known_error": "In our tests in r²SCAN, a cell about twice as large moved 35 shifts at 16 charged defects by a mean 0.02 eV (1.5% of their mean size) and at most 0.08, and 12 shifts at 6 neutral ones by a mean 0.04 eV (6%) and at most 0.15, at a deep defect in silicon. A cutoff of 600 eV with harder PAW files for the light elements moved 20 shifts by a mean 0.01 eV (0.7%). Like atoms' core levels in the perfect cells differ by up to 0.04 eV, and mostly by under 0.01, so a shift of under 0.1 eV means little. Searching 61 defects again, with three times the random moves, found a lower state at 7 of their 183 stable charges (4%).", "notes": ["In our tests on a few gas molecules, the frozen core of this PAW file for Al put two Al 2p shifts a mean 0.15 eV (12%) off all-electron ΔSCF's in PySCF."], "lines": [{"line": "Zr 3d", "atom": "Zr1", "which": "the defect's own Zr", "neighbours_in_r²SCAN": "5 O at 2.10 to 2.47 Å, 1 F at 2.20 Å and 1 Al at 2.60 Å", "Bader_charge_in_r²SCAN_e": 1.28, "against": "the line of Zr_Al(+1) in the same crystal", "shift_eV": {"r²SCAN": -4.87, "HSE06": -5.1, "PBEsol": -4.46}, "agreement_between_methods": "The three methods agree on the sign. They span 0.64 eV, or 13% of their mean size.", "parts_in_r²SCAN_eV": {"initial_state": -4.16, "screening": -0.71}, "alignment_and_images_included_in_r²SCAN_eV": -1.0, "reference_sites_in_r²SCAN": [{"neighbours": "6 O at 1.98 to 2.15 Å", "Bader_charge_e": 2.63}]}, {"line": "F 1s", "atom": "F2", "which": "the defect's own F", "neighbours_in_r²SCAN": "2 Al at 1.81 to 1.93 Å, 5 O at 2.17 to 2.36 Å and 1 Zr at 2.20 Å", "Bader_charge_in_r²SCAN_e": -0.92, "against": "the line of F_O(+1) in the same crystal", "shift_eV": {"r²SCAN": -4.38, "HSE06": -4.34, "PBEsol": -4.14}, "agreement_between_methods": "The three methods agree on the sign. They span 0.24 eV, or 6% of their mean size.", "parts_in_r²SCAN_eV": {"initial_state": -4.2, "screening": -0.18}, "alignment_and_images_included_in_r²SCAN_eV": -0.9, "reference_sites_in_r²SCAN": [{"neighbours": "4 Al at 1.94 to 2.18 Å", "Bader_charge_e": -0.94}]}, {"line": "Al 2p", "atom": "Al3", "which": "the Al whose bonds the defect changes most, or one of several such, which is on or near a site of its own, 1.8 Å from the nearest part of the defect", "neighbours_in_r²SCAN": "1 F at 1.81 Å and 5 O at 1.97 to 2.10 Å", "Bader_charge_in_r²SCAN_e": 2.04, "against": "the line of Al in the perfect crystal", "shift_eV": {"r²SCAN": -1.85, "HSE06": -1.77, "PBEsol": -1.77}, "agreement_between_methods": "The three methods agree on the sign. They span 0.08 eV, or 4% of their mean size.", "parts_in_r²SCAN_eV": {"initial_state": -1.12, "screening": -0.73}, "alignment_and_images_included_in_r²SCAN_eV": -0.55, "reference_sites_in_r²SCAN": [{"neighbours": "6 O at 1.86 to 1.97 Å", "Bader_charge_e": 2.51}]}], "structure_in_r²SCAN": {"shape": "One Zr lies 0.41 Å from a 6-fold site of Al, with 5 O at 2.10 to 2.47 Å, 1 F at 2.20 Å and 1 Al at 2.60 Å. One F lies between the sites, with 2 Al at 1.81 to 1.93 Å, 5 O at 2.17 to 2.36 Å and 1 Zr at 2.20 Å. A 4-fold site of O is empty, 1.45 Å from the Zr and 1.67 Å from the F. Those two atoms are 2.20 Å apart.", "largest_force_eV_per_Å": 0.02, "triplet_above_the_closed_shell_at_this_structure_and_k_point_eV": 0.57, "nearest_and_most_shifted_atoms": {"columns": "atom, x, y and z (Å from the defect's middle), Bader charge (e), and initial-state shift (eV; Al 2p, F 1s, O 1s and Zr 3d) from its own site in the perfect crystal, or for one of the defect's own atoms from its reference", "rows": ["Zr1 0.199 1.088 -0.107 +1.28 -4.16", "F2 0.296 -1.086 -0.440 -0.92 -4.20", "Al3 0.418 -1.303 1.355 +2.04 -1.12", "Al4 -1.823 -0.022 1.768 +1.92 -1.42", "Al5 0.407 -1.346 -2.349 +2.52 -0.24", "Al6 -2.047 -0.012 -0.819 +2.30 -1.70", "O7 -0.401 2.972 0.591 -1.60 -0.70", "O8 1.342 0.215 -1.819 -1.59 -1.21", "O9 -1.395 -1.524 -1.752 -1.67 -1.12", "O10 -1.145 1.348 -1.812 -1.63 -1.05", "O11 2.259 1.188 0.622 -1.62 -1.05", "O12 2.254 -1.307 0.648 -1.67 -1.18", "O13 -0.364 -2.970 0.611 -1.67 -1.01", "O14 1.371 -2.804 -1.643 -1.67 -0.71", "O15 1.147 2.716 -1.704 -1.64 -1.18", "O16 -2.739 -1.313 0.513 -1.71 -0.82", "O17 -2.811 1.353 0.571 -1.70 -1.14"]}, "references": {"F_O(+1)": "One F lies on a 4-fold site of O, with 4 Al at 1.94 to 2.18 Å.", "Zr_Al(+1)": "One Zr lies on a 6-fold site of Al, with 6 O at 1.98 to 2.15 Å."}, "primitive_cell_Å": ["-4.7596 0.0000 0.0000", "2.3798 -4.1219 0.0000", "-2.3798 1.3740 4.3321"], "supercell_matrix": [[-2, -3, -1], [0, 2, -1], [3, 0, -1]], "nearest_image_Å": 12.7}, "run_times": ["r²SCAN relaxation in VASP, with core levels and a triplet's single point, 3 runs (190 atoms): 535 to 839 s each on 16 vCPUs (AMD EPYC, Intel Xeon).", "r²SCAN relaxation of the perfect cell in VASP, with core levels and Bader charges (190 atoms): 284 s on 16 vCPUs (AMD EPYC).", "r²SCAN single point in VASP, and its Bader charges in critic2, 4 runs (190 atoms): 164 to 281 s each on 16 vCPUs (AMD EPYC, Intel Xeon).", "r²SCAN single points without a core hole and with each, in VASP, from a semilocal warm-up, 5 runs (190 atoms): 305 to 968 s each on 16 vCPUs (AMD EPYC).", "HSE06 single point without a core hole, in VASP, from a semilocal warm-up, 4 runs (190 atoms): 828 to 994 s each on 16 vCPUs (AMD EPYC, Intel Xeon).", "HSE06 single point with a core hole, in VASP, from a semilocal warm-up, 7 runs (190 atoms): 904 to 1,415 s each on 16 vCPUs (AMD EPYC, Intel Xeon).", "PBEsol single points without a core hole and with each, in VASP, from a semilocal warm-up, 5 runs (190 atoms): 177 to 419 s each on 16 vCPUs (AMD EPYC, Intel Xeon).", "PBEsol single point without a core hole, in VASP, from a semilocal warm-up (190 atoms): 63 s on 16 vCPUs (Intel Xeon)."]}